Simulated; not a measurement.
{"formula": "Y2Ti2Co15", "space_group": "R-3m", "property": "magnetocrystalline anisotropy and orbital moments", "method": {"name": "r²SCAN with spin–orbit coupling, in the projected form, by second variation, summed by tetrahedra, without the spins' canting", "program": "dft", "known_error": "On 20 ferromagnetic metals in our tests, given their measured structures and orders, it had the measured easy direction for 16 and the anisotropy constant within a factor of two for 10, but another order can reverse its sign. r²SCAN has no unique form for spins that can tilt. On 60 random magnets with small cells, in the DFT code but with smearing, older PAW data and coarser k-meshes, the spin–orbit part in its multicollinear form, which we trust less, differed from the projected form's by a median of 21%, and had the other sign for 6."}, "notes": ["The anisotropy field is 2K/M, the magnetic hardness is √(K/μ₀M²), and the bound on the energy product is for a coercivity as large as that field.", "The anisotropy is for 0 K, and includes the dipolar energy. We haven't tested the orbital moments against measurements.", "An element's sites are numbered as they come in the structure.", "The remaining notes are on the crystal's structure and ground state.", "r²SCAN puts the magnetic metals Cr, Fe and Co too low in energy beside many of their compounds, so one that has been made can seem unstable, most of all where that element is among its competing phases.", "r²SCAN can give a metal moments that are too large, or that the real one lacks, and can choose the wrong order."], "values": {"anisotropy_constant_MJ_per_m3": 0.49, "anisotropy_energy_meV_per_magnetic_atom": 0.051, "easy_axis": "c", "direction_is_clear_of_the_k_point_error": true, "anisotropy_field_T": 1.2, "magnetic_hardness_parameter": 0.78, "bound_on_the_energy_product_kJ_per_m3": 201, "spin_magnetisation_T": 1.01, "orbital_moments_μB": {"spins along c": {"Y": -0.019, "Ti": -0.024, "Co1": 0.062, "Co2": 0.096, "Co3": 0.082}, "spins along a": {"Y": -0.016, "Ti": -0.024, "Co1": 0.07, "Co2": 0.083, "Co3": 0.085}}}, "structure": {"cell": {"a": 8.354, "c": 12.286}, "sites": [["Y", "6c", 0, 0, 0.3533], ["Ti", "6c", 0, 0, 0.1047], ["Co", "9d", 0.5, 0, 0.5], ["Co", "18f", 0.2899, 0, 0], ["Co", "18h", 0.1686, 0.8314, 0.1822]], "relaxed_in": "r²SCAN", "starting_structure": "a calculated one from the Alexandria database"}, "ground_state": {"method": "r²SCAN", "program": "dft", "energy_above_hull_meV_per_atom": 27, "magnetic_order": "ferrimagnetic"}, "notes_on_the_results": {"notes": ["Spin–orbit coupling is added to the collinear state by second variation. In r²SCAN the spin moments within atomic spheres are Y −0.24, Ti −0.75, Co1 1.64, Co2 1.85, Co3 1.76 μB. The magnetic atoms are taken to be those of Co1, Co2 and Co3.", "The easy axis is c. Spins at right angles to it, along a, cost 0.051 meV per magnetic atom more, so K = 0.49 MJ/m³, to within about 0.03 from the k-points and how they are summed.", "In meV per magnetic atom, the energy along a less that along c is made of +0.041 from spin–orbit coupling in second variation with smearing, −0.006 from removing the smearing and +0.016 from the dipolar fields between the atoms (without a sample's shape). Half the change in each element's spin–orbit energy is Y −0.003, Ti −0.001, Co +0.044. That splits what two elements cause together equally between them, and would add up to the first part if second order were exact.", "Orbital moments are means over a site's atoms, projected on orthogonalised (Löwdin) atomic orbitals, in second variation, and positive where parallel to the atom's spin.", "The dipolar part is summed over the spin density of the run without spin–orbit coupling. It leaves out each atom's field on itself, taking an atom to be all the points that lie nearest to it. With touching spheres as the atoms, it would be +0.0166 meV per magnetic atom, in place of +0.0163.", "In its projected form, r²SCAN sees the spin density only along the direction that is being tested, so a tilt of the spins away from that direction has no exchange field. Symmetry lets the spins cant when they lie along some of these directions. The projected form leaves out the energy of that canting, which can exceed the whole anisotropy, and reverse its sign.", "The finest k-mesh has 1,400 points. The directions' energies are summed on it by tetrahedra, which have no smearing but converge more slowly with the k-mesh. The density, the spin and orbital moments and the elements' shares have a Gaussian smearing of 0.1 eV. The PAW data and the cutoff, of 561 eV, are the defaults of the DFT code."]}, "run_times": {"this_property": ["r²SCAN single point (19 atoms, 175 k-points, spin-polarised): 33 s on 8 vCPUs (Intel Xeon).", "NumPy and SciPy, dipolar sum over the spin density: 11 s on 8 vCPUs (Intel Xeon).", "r²SCAN single point with force-theorem magnetic anisotropy, continued from the converged state (19 atoms, 175 k-points, 1,400-point k-mesh for the non-self-consistent bands, spin-polarised): 6.5 min on 8 vCPUs (Intel Xeon).", "Together these used 58 vCPU-minutes."]}}